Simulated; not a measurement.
{"formula": "Mg5In2Sn", "space_group": "Immm", "property": "orbital make-up of the electronic states", "method": {"name": "r²SCAN, with Löwdin's projections of the states", "program": "our DFT code", "known_error": "In our tests on 61 crystals, our DFT code and VASP agreed within 0.05 eV on a centre and 1 point on a share nine times in ten, but another choice of orbitals often changes a share by 10 to 60% of itself, and typically moves a centre by 0.1 eV, or by 0.3 for an early metal's d and 0.7 for a metal's p."}, "notes": ["Our DFT code projects the states on free atoms' orbitals, made orthogonal by Löwdin's method, and our own script averages over energy, so counts and shares are approximate.", "A shell's centre is the mean energy of the middle 80% of its filled states, over all its element's atoms, and its marks are the means around their 10% and 90% points. Its count includes its share of the bonds, so a formally empty shell has one too.", "Energies are from the Fermi level, and states are counted down to −17 eV. A shell may have gaps between its marks, so its centre is a mean and needn't be a level. Weight in a distant band can pull a mark far out, and the centre too.", "Densities of states are of both spins, and are converged to about 5%, except beside narrow peaks and in dips. Those at the Fermi level are averaged over about 0.1 eV, so beside a steep edge they take in its tail.", "These states are calculated without spin–orbit coupling, which would split In 5p and Sn 5p."], "caution": "Some of these results are doubtful; see the notes after them.", "structure": {"cell": {"a": 6.363, "b": 6.435, "c": 8.807}, "sites": [["Mg", "2a", 0, 0, 0], ["Mg", "8k", 0.25, 0.25, 0.25], ["In", "2c", 0.5, 0.5, 0], ["In", "2d", 0.5, 0, 0.5], ["Sn", "2b", 0, 0.5, 0.5]], "relaxed_in": "r²SCAN", "starting_structure": "a calculated one from the Alexandria database"}, "values": {"filled_shells": {"In 5s": {"electrons_per_atom": 1.5, "centre_eV": -5.46, "lower_mark_eV": -8.3, "upper_mark_eV": -1.5}, "In 5p": {"electrons_per_atom": 3.0, "centre_eV": -2.93, "lower_mark_eV": -6.6, "upper_mark_eV": -0.6}, "Sn 5s": {"electrons_per_atom": 1.7, "centre_eV": -7.28, "lower_mark_eV": -9.1, "upper_mark_eV": -2.5}, "Sn 5p": {"electrons_per_atom": 3.8, "centre_eV": -2.77, "lower_mark_eV": -5.7, "upper_mark_eV": -0.6}}, "states_at_the_fermi_level_per_eV_per_atom": 0.36, "mean_states_per_eV_per_atom_in_ranges_from_the_fermi_level": {"−1.5 to 0 eV": 0.38, "−0.3 to 0 eV": 0.38, "0 to 0.3 eV": 0.35, "0 to 1.5 eV": 0.36}, "shares_at_the_fermi_level_percent": {"In 5p": 29, "Sn 5p": 19, "In 5s": 7, "Sn 5s": 2, "the rest": 43}, "states_at_the_fermi_level_per_eV_per_atom_of_its_element": {"In 5s": 0.1, "In 5p": 0.41, "Sn 5s": 0.043, "Sn 5p": 0.54}}, "ground_state": {"method": "r²SCAN", "program": "our DFT code", "energy_above_hull_meV_per_atom": 59, "magnetic_order": "none"}, "notes_on_the_results": {"notes": ["Within 1.5 eV of the Fermi level the density of states, per eV and atom and averaged over about 0.1 eV, is highest (0.44) at the upper end of that range. Within 1.5 eV of the Fermi level it is lowest (0.32) at +0.80 eV.", "The rest of the states lies in shells that aren't named, such as most elements' outer s, or in no orbital, as between the atoms. At the Fermi level it is so large that the named shells are a poor description. Most metals' empty p shells aren't projected on, so their neighbours' counts and shares take in part of that weight."]}, "run_times": {"this_property": ["Our DFT code, r²SCAN single point with density of states (8 atoms, 8×8×8 k-mesh, 15×15×15 k-mesh for the density of states): 26 s on 16 vCPUs (AMD EPYC)."]}}